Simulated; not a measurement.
{"formula": "ScMg2In3", "space_group": "P-1", "property": "orbital make-up of the electronic states", "method": {"name": "r²SCAN, with Löwdin's projections of the states", "program": "our DFT code", "known_error": "In our tests on 61 crystals, our DFT code and VASP agreed within 0.05 eV on a centre and 1 point on a share nine times in ten, but another choice of orbitals often changes a share by 10 to 60% of itself, and typically moves a centre by 0.1 eV, or by 0.3 for an early metal's d and 0.7 for a metal's p."}, "notes": ["Our DFT code projects the states on free atoms' orbitals, made orthogonal by Löwdin's method, and our own script averages over energy, so counts and shares are approximate.", "A shell's centre is the mean energy of the middle 80% of its filled states, over all its element's atoms, and its marks are the means around their 10% and 90% points. Its count includes its share of the bonds, so a formally empty shell has one too.", "Energies are from the Fermi level, and states are counted down to −17 eV. A shell may have gaps between its marks, so its centre is a mean and needn't be a level. Weight in a distant band can pull a mark far out, and the centre too.", "Densities of states are of both spins, and are converged to about 5%, except beside narrow peaks and in dips. Those at the Fermi level are averaged over about 0.1 eV, so beside a steep edge they take in its tail.", "The rest of the states lies in shells that aren't named, such as most elements' outer s, or in no orbital, as between the atoms. Most metals' empty p shells aren't projected on, so their neighbours' counts and shares take in part of that weight.", "The d shell of Sc is wide enough to take in part of the neighbours' states, so its weight in the filled states and at the Fermi level can be too high.", "These states are calculated without spin–orbit coupling, which would split In 5p."], "structure": {"cell": {"a": 6.002, "b": 6.291, "c": 7.745, "alpha": 91.44, "beta": 104.75, "gamma": 104.03}, "sites": [["Sc", "2i", 0.2302, 0.3001, 0.0223], ["Mg", "2i", 0.3754, 0.3507, 0.641], ["Mg", "2i", 0.3886, 0.8496, 0.6415], ["In", "2i", 0.0703, 0.0115, 0.312], ["In", "2i", 0.0713, 0.5229, 0.3149], ["In", "2i", 0.3095, 0.8044, 0.0237]], "relaxed_in": "r²SCAN", "starting_structure": "a calculated one from the Alexandria database"}, "values": {"filled_shells": {"Sc 3d": {"electrons_per_atom": 2.0, "centre_eV": -1.4, "lower_mark_eV": -4.6, "upper_mark_eV": -0.2}, "In 5s": {"electrons_per_atom": 1.3, "centre_eV": -5.51, "lower_mark_eV": -8.4, "upper_mark_eV": -1.6}, "In 5p": {"electrons_per_atom": 2.6, "centre_eV": -2.97, "lower_mark_eV": -6.8, "upper_mark_eV": -0.6}}, "states_at_the_fermi_level_per_eV_per_atom": 0.48, "mean_states_per_eV_per_atom_in_ranges_from_the_fermi_level": {"−1.5 to 0 eV": 0.47, "−0.3 to 0 eV": 0.48, "0 to 0.3 eV": 0.5, "0 to 1.5 eV": 0.55}, "shares_at_the_fermi_level_percent": {"In 5p": 38, "Sc 3d": 37, "In 5s": 8, "the rest": 17}, "states_at_the_fermi_level_per_eV_per_atom_of_its_element": {"Sc 3d": 1.08, "In 5s": 0.075, "In 5p": 0.36}}, "ground_state": {"method": "r²SCAN", "program": "our DFT code", "energy_above_hull_meV_per_atom": 87, "magnetic_order": "none"}, "notes_on_the_results": {"notes": ["Within 1.5 eV of the Fermi level the density of states, per eV and atom and averaged over about 0.1 eV, is highest (0.82) at the upper end of that range. Within 1.5 eV of the Fermi level it is lowest (0.40) at +0.70 eV."]}, "run_times": {"this_property": ["Our DFT code, r²SCAN single point with density of states (12 atoms, 210 k-points, 1,188-point k-mesh for the density of states): 2.3 min on 16 vCPUs (Intel Xeon)."]}}